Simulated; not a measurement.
{"fragment": "Ni(cyclo[CCHCHCHCH])", "formula": "NiC5H4", "face": "δ-Ni₂Si(100)", "about": "Part of a network of reactions for the thermal atomic layer deposition of Ni2Si on itself. The slab was cut from the crystal at rev-vdW-DF2's lattice (a = 5.016, b = 3.715, c = 7.040 Å), and is 6.9 Å thick, with its lowest 44% of atoms held and Ni outermost. In rev-vdW-DF2 it had the lowest surface energy, by only 1 to 3%, of 57 endings of 9 low-index faces that aren't polar, each in its smallest cell, at chemical potentials midway between those of the film's equilibria with its two neighbouring solids. In rev-vdW-DF2's tests of this slab with Cl, CO and an adatom, a finer k-mesh than the energies' moved an energy of adsorption by up to 0.007 eV (0.5%), a wider cell (where the site was the same) by 0.009 eV (0.7%), and more held layers by 0.07 eV (5.0%), where the percentages are of those energies' mean size. The film is taken to be this form of the crystal, though it may grow in another, or be amorphous.", "method": "Plane-wave PAW DFT. rev-vdW-DF2 made the structures and vibrations, from starts that learned potentials proposed, and r²SCAN+rVV10, optB88-vdW and RPBE are single points on those structures. optB88-vdW is close kin to rev-vdW-DF2, so their agreement shows little, and RPBE has no dispersion, so it binds large fragments too weakly. A star marks what is adsorbed. Each fragment is alone in its cell on a clean face, where a film that grows is crowded and rough. Energies are electronic, with no zero-point energy unless they say so. The slab is Ni48Si24, with its lowest 32 atoms held, in a cell of 1.05 nm² by 22.5 Å, with a dipole correction. Its k-mesh is 2×2 shifted for structures and 3×3 for energies, which are extrapolated from a Gaussian smearing of 0.2 eV. Each energy had a search for lower electronic states. rev-vdW-DF2's also tested for a magnet, and the other methods have spin only where it found one. Free molecules and solids were relaxed in rev-vdW-DF2 too, in cells and meshes of their own, and each method has one cutoff for them and the slab. Atoms count as bonded within 1.22 times the sum of their covalent radii plus 0.1 Å, and hollows of different stacking aren't told apart. Wavenumbers are with the slab held still, so by the reduced mass the stretch of a bond to one of its atoms is too low, by up to about half where that atom is much the lighter.", "search": "The learned potential PET-MAD relaxed 112 starts, which were made by docking it at random sites. It then tried 96 changes to the lowest. Another learned potential relaxed 144 more starts. DFT relaxed 5 of the proposed structures.", "known_errors": ["Against 9 binding energies of H, O and small molecules on Ru, Rh and Ir, derived from measurements, the mean absolute error was 0.33 eV (29% of the mean size) in rev-vdW-DF2, 0.49 (43%) in r²SCAN+rVV10, 0.33 (29%) in optB88-vdW and 0.29 (25%) in RPBE. In rev-vdW-DF2, all of them were too strong. RPBE's error is mostly that of NH₃ and two alkanes, which it binds too weakly or not at all. In rev-vdW-DF2, 7 differences between them of over 0.2 eV (0.61 on average) were 25% off, and 100% had the right sign. So rev-vdW-DF2 missed our pass mark (0.2 eV and 25%, with differences under 50% off and 85% right in sign). Trends between faces are barely tested. No measured case had a halogen, a precursor or a large ligand, or was on Mo or a compound.", "In all 26 whole reactions that were checked against tabulated enthalpies (of metal halides, carbonyls and RuO₄), all four methods put the way from the gaseous precursor to the film too far uphill, by a mean 1.6 to 1.9 eV a molecule (47% to 57% of the mean size). Their spread doesn't show this error, and how it's shared among the steps is unknown.", "A random 75 early fragments were searched again, about three times as hard and from another seed. In rev-vdW-DF2 that found a state over 0.1 eV lower (3% of a mean formation energy) in 6 of them, by at most 0.8 eV. The larger ones among them had had about 50 to 65 starts on PET-MAD, where later ones have 112."], "formation_energy_eV": {"reaction": "Ni(solid) + 5 CH4(g) → Ni(cyclo[CCHCHCHCH])* + 8 H2(g)", "rev-vdW-DF2": 5.05, "r²SCAN+rVV10": 5.72, "optB88-vdW": 5.19, "RPBE": 6.63, "range": "1.58 eV, 28% of their mean size (0.67 eV without RPBE)", "signs": "agree"}, "in_rev-vdW-DF2": {"bonded": "Ni to 4 Ni and 2 Si; C to 2 Ni (×2); C to 1 Ni (×2)", "bonds_to_the_slab_Å": {"Ni1–Si(s)": [2.29, 2.29], "Ni1–Ni(s)": [2.53, 2.55, 2.56, 2.57], "C3–Ni(s)": [2.23, 2.29], "C5–Ni(s)": [2.09], "C7–Ni(s)": [2.09], "C9–Ni(s)": [2.23, 2.29]}, "own_bonds_Å": {"Ni1–C2": 1.88, "C2–C3": 1.47, "C3–C5": 1.45, "C5–C7": 1.46, "C2–C9": 1.47, "C7–C9": 1.45}, "bader_charge_e": -0.6, "bader_charges_e": {"Ni1": 0.02, "C2": -0.26, "C3": -0.17, "C5": -0.12, "C7": -0.12, "C9": -0.17}, "work_function_eV": {"clean": 4.95, "with_it": 4.53}, "d_band_centre_of_the_bonded_atoms_when_clean_eV": -1.59, "largest_move_of_a_slab_atom_Å": 0.63, "wavenumbers_cm-1": "94 110 139 172 224 236 298 299 333 554 571 710 723 754 758 831 834 947 967 1000 1025 1071 1215 1237 1317 1321 3051 3053 3065 3077", "poses_and_their_eV_above_it_on_the_structures_mesh": [["Ni to 4 Ni and 2 Si; C to 2 Ni and 1 Si; C to 1 Ni (×2); C to 2 Ni; H to 1 Ni", 0.0], ["Ni to 4 Ni and 2 Si; C to 2 Ni (×2); C to 1 Ni (×2)", 0.0], ["Ni to 4 Ni and 3 Si; C to 1 Ni (×4)", 0.29], ["Ni to 4 Ni and 2 Si; C to 1 Ni (×5)", 0.35], ["Ni to 4 Ni and 3 Si; C to 1 Ni (×3)", 0.36]], "structure_Å": "Ni1 0.00 0.00 0.49; C2 -1.14 -1.22 1.36; C3 -0.89 -2.65 1.59; H4 0.08 -3.02 1.95; C5 -2.14 -3.32 1.90; H6 -2.21 -4.23 2.50; C7 -3.19 -2.32 1.90; H8 -4.09 -2.44 2.50; C9 -2.59 -1.04 1.58; H10 -3.00 -0.10 1.95; Ni(s) -0.44 -0.46 -1.95; Ni(s) 1.27 1.34 -1.26; Si(s) 1.85 -0.85 -0.56; Si(s) -0.95 1.80 -0.56; Ni(s) 0.07 -2.40 -0.41; Ni(s) -2.41 -0.05 -0.41; Ni(s) -1.66 -4.18 0.06; Ni(s) -4.08 -1.88 0.06"}, "notes_on_the_results": {"doubts": ["It has a ring that lies on the slab, and holds its Ni by only one carbon, so it's well on the way to splitting."]}, "run_times": ["a search for a fragment's poses with the learned potential PET-MAD (82 atoms): 793 s on 16 vCPUs (AMD EPYC).", "relaxations with a learned potential, and not DFT (82 atoms): 33 s on one shared H100.", "rev-vdW-DF2 relaxation of a slab, 6 runs (72 to 82 atoms): 23 to 152 s each on 16 vCPUs (AMD EPYC).", "rev-vdW-DF2 single point on a slab, with a search for lower electronic states, 4 runs (72 to 82 atoms): 21 to 215 s each on 16 vCPUs (AMD EPYC).", "r²SCAN+rVV10 single point on a slab, with a search for lower electronic states, 2 runs (72 to 82 atoms): 89 to 171 s each on 16 vCPUs (AMD EPYC).", "optB88-vdW single point on a slab, with a search for lower electronic states, 2 runs (72 to 82 atoms): 32 to 44 s each on 16 vCPUs (AMD EPYC).", "RPBE single point on a slab, with a search for lower electronic states, 2 runs (72 to 82 atoms): 26 to 38 s each on 16 vCPUs (AMD EPYC).", "rev-vdW-DF2 force constants of an adsorbate by finite differences in the DFT code, 2 runs (82 atoms): 384 to 475 s each on 16 vCPUs (AMD EPYC)."]}